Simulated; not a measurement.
{"material": "amorphous SiO₂/largely crystalline HfO₂ with an oxide layer of 75% Pr and 25% Sc", "family": "dipole layers between amorphous silica and largely crystalline hafnia", "design": {"dopant": "Pr", "codopant": "Sc", "share": 25}, "added_cations_1e14_per_cm2": {"Pr": 5.44, "Sc": 1.81}, "method": "Learned potentials made this structure. NEP89 quenched the two films, and PET-MAD relaxed them, and then, with every mass set to 25 u, melted the middle of the stack at 5000 K, held it at 3200 K for 4.5 ps, cooled it to 1400 K in 9 ps and then to 100 K, and relaxed it. r²SCAN in our DFT code at 500 eV (PAW, Γ point, dipole correction) then relaxed it for up to 12 steps, towards 0.12 eV/Å. Atoms tagged 0 stayed where the potentials put them, and those tagged 2 moved as one body. The undoped stacks' and crystalline oxides' values were calculated beforehand in our DFT code, with the same PAW files. A threshold shift is the vacuum step of a blank, which is the same stack with a layer of HfO₂, less this stack's. The learned potential is poor for open 4f shells, so it melted La in place of Pr, and only the DFT relaxation tells the two apart. There Pr is trivalent, with its 4f electrons held in the core, so their levels are left out of the gap.", "check_against_measurements": "This method missed its check: for six elements, differences between mean shifts were 0.32 V off, where 0.25 was allowed and predicting no change gives 0.44. That supports a large change's direction, and not its size. The other quantities are unchecked. No measured shift was compared for Pr. Measured with Sc alone, in other stacks: −0.05 V for a whole film of its oxide, with fixed charge taken out (Adachi et al., ECS Transactions 11(4), 157, 2007).", "limits": "There is no silicon channel, gate metal or fixed charge, and the layer was put at the interface by hand. The potentials have no explicit long-range electrostatics. PET-MAD's energies favour large dipoles more than r²SCAN's do, so it probably exaggerates differences between layers. The slab's free faces can set its gap. The melt's height is fixed by an assumed volume for each oxide, which the added thickness mostly repeats.", "note": "This is one small glass. Its step scatters from glass to glass by 0.6 to 1.2 V, depending on the layer, so only the mean of many is a prediction. A state's shares are as our DFT code divides it among the atoms, and another division would give other shares.", "caution": "Some of these results are doubtful; see the notes after them.", "zero_of_the_shifts": "The blank only adds HfO₂ to HfO₂, which should shift nothing, yet its vacuum step lies 0.26 ± 0.05 V from that of the stack with no layer, for an unknown cause. So the zero of these shifts is unsure by about that much, and those from the blank were mostly more negative than the measured ones.", "threshold_shift_of_all_cells_V": {"mean": -0.651, "standard_error": 0.072, "cells": 128, "mean_from_the_stack_with_no_layer": -0.387}, "r2SCAN": {"vacuum_step_hafnia_less_silica_eV": 1.066, "slab_gap_eV": 3.68, "highest_filled_state_shares": {"Si": 0.0, "O": 0.95, "Hf": 0.05, "Sc": 0.0, "Pr": 0.0}, "lowest_empty_state_shares": {"Si": 0.02, "O": 0.52, "Hf": 0.32, "Sc": 0.02, "Pr": 0.12}, "threshold_shift_V": -1.462, "largest_force_left_eV_per_angstrom": 0.102, "dopants": {"Pr": {"effective_coordination_number": 5.74, "oxygen_bond_angstrom": 2.426, "share_of_its_oxygens_on_Si": 0.57, "share_of_its_oxygens_on_Hf": 0.53}, "Sc": {"effective_coordination_number": 5.14, "oxygen_bond_angstrom": 2.064, "share_of_its_oxygens_on_Si": 0.55, "share_of_its_oxygens_on_Hf": 0.45}}, "Si_O_Si_bridges": 40, "oxygens_on_one_Si": 16, "O_O_bonds": 0}, "structure_from_the_learned_potentials": {"cell_angstrom": [10.5, 10.5, 30.0], "elements": "Si O O Si Si Si Si O O Si Si O Si O O O O O O Si O O Si O O O O Si O Si O Si O O O O O O Si O O O Si O Si O Si Si O Si O Si Si O O Si O O O O O O O Si O Si O O O O O O O O O O Hf O O O O O O Hf Hf O Hf Hf Hf Hf O Hf O O Hf Hf Hf O O O O O O Hf Hf O O O O O O O Hf O O Hf O O O O O Hf O Hf O O O O O O O Hf O Hf O Hf Hf O O O Hf O Hf Hf Sc O O O O O O O O Pr O O Pr Pr Sc Pr O Pr O Pr", "tags": "11100111110010101000110110011010100010101011100001110010100110110111010111121121121111111211121121112122112111212211122121112212122112112111221111111111111111111111", "positions_angstrom": [[7.58, 9.59, 12.413], [3.492, 4.955, 10.29], [3.116, 8.124, 14.071], [3.596, 3.694, 6.461], [5.059, 10.08, 8.281], [2.503, 1.654, 11.659], [3.549, 6.248, 11.267], [3.138, 5.806, 15.257], [0.504, 6.494, 13.536], [3.905, 6.733, 14.176], [6.963, 6.134, 8.049], [6.933, 4.547, 8.339], [10.269, 10.424, 11.107], [4.485, 0.013, 5.071], [8.222, 2.588, 12.736], [4.47, 0.942, 7.585], [4.404, 0.835, 14.596], [0.477, 1.61, 7.728], [4.698, 9.013, 7.134], [1.615, 8.083, 6.92], [6.205, 4.386, 12.524], [10.251, 6.009, 9.206], [4.222, 6.594, 6.414], [3.05, 2.281, 10.219], [9.077, 3.845, 9.878], [10.227, 4.294, 7.07], [6.672, 10.283, 8.448], [5.864, 8.106, 10.197], [6.138, 10.115, 13.036], [5.058, 1.201, 6.068], [0.892, 1.079, 11.597], [3.952, 9.093, 5.67], [9.96, 0.076, 9.546], [4.401, 7.62, 5.134], [2.312, 8.982, 5.711], [0.42, 6.954, 6.848], [5.47, 6.841, 14.566], [8.428, 6.353, 7.346], [3.032, 3.694, 9.376], [5.656, 6.439, 7.157], [9.217, 5.594, 11.816], [4.059, 3.789, 8.009], [4.84, 0.632, 13.041], [5.538, 2.014, 12.559], [7.643, 3.407, 9.269], [4.502, 2.638, 5.617], [7.608, 0.792, 7.549], [0.862, 3.185, 7.545], [8.03, 2.126, 8.42], [0.055, 5.141, 12.825], [8.146, 8.546, 13.495], [10.023, 5.004, 10.443], [9.959, 5.845, 7.587], [2.048, 3.235, 6.445], [0.273, 9.008, 11.544], [10.395, 0.1, 7.982], [6.814, 7.19, 9.259], [1.39, 3.783, 8.972], [3.802, 5.15, 5.813], [4.82, 9.242, 9.669], [3.552, 0.385, 12.052], [8.996, 0.065, 7.12], [7.391, 1.045, 15.471], [6.832, 2.954, 12.098], [0.916, 9.347, 7.721], [7.448, 2.563, 16.046], [6.698, 2.934, 10.47], [5.018, 7.021, 11.059], [6.688, 1.162, 6.233], [2.628, 2.722, 12.816], [2.917, 7.122, 7.329], [0.78, 4.604, 11.427], [2.884, 2.994, 15.737], [1.306, 3.833, 20.46], [9.43, 10.205, 20.335], [6.791, 0.328, 24.929], [8.082, 3.716, 19.244], [9.737, 8.747, 18.333], [8.721, 6.105, 23.289], [2.172, 9.07, 18.996], [9.063, 2.864, 15.91], [9.985, 4.064, 22.548], [7.048, 2.711, 17.636], [0.556, 10.209, 19.058], [9.554, 6.627, 18.654], [6.347, 9.941, 18.543], [2.828, 1.042, 16.106], [5.775, 6.596, 20.104], [0.232, 2.464, 21.633], [5.318, 5.905, 23.798], [9.175, 7.762, 21.115], [5.692, 2.257, 21.946], [2.955, 3.332, 18.485], [3.631, 9.496, 23.757], [4.266, 9.958, 19.02], [10.362, 5.988, 21.826], [7.657, 7.683, 22.583], [8.406, 5.93, 14.768], [4.604, 7.858, 18.972], [10.468, 4.03, 13.973], [6.703, 4.906, 24.773], [7.565, 7.214, 18.828], [0.423, 7.606, 23.053], [5.551, 9.947, 23.738], [2.681, 7.072, 19.711], [6.626, 8.402, 20.926], [7.465, 2.771, 22.839], [6.278, 6.137, 22.005], [3.416, 7.893, 21.374], [3.848, 0.109, 20.827], [2.043, 2.568, 22.674], [10.288, 6.729, 16.613], [2.795, 0.64, 22.501], [6.116, 7.976, 23.909], [7.617, 8.216, 16.251], [9.182, 7.76, 15.165], [0.774, 4.136, 17.27], [6.436, 0.36, 22.122], [4.677, 4.192, 22.776], [6.336, 4.93, 19.13], [3.564, 6.636, 24.301], [3.04, 4.189, 21.638], [2.471, 6.464, 17.772], [2.811, 4.665, 16.959], [8.599, 9.362, 23.2], [9.943, 0.896, 22.644], [9.082, 5.243, 20.177], [8.955, 2.492, 24.878], [3.805, 5.761, 12.834], [1.891, 5.731, 22.266], [4.511, 1.382, 23.325], [7.862, 9.114, 19.523], [6.544, 3.659, 15.27], [8.233, 1.021, 23.759], [6.667, 2.565, 20.127], [10.189, 9.366, 22.108], [8.357, 4.148, 23.974], [4.463, 1.262, 17.96], [1.275, 1.026, 20.448], [1.414, 0.669, 14.918], [2.514, 7.764, 23.056], [1.509, 9.695, 22.805], [5.047, 3.044, 18.746], [1.06, 2.818, 18.736], [9.832, 4.728, 15.904], [3.644, 9.691, 16.8], [7.031, 8.663, 11.189], [2.35, 7.252, 11.298], [4.207, 2.794, 20.623], [4.778, 4.458, 17.177], [9.699, 2.532, 19.653], [1.204, 1.019, 17.673], [3.92, 5.533, 20.231], [6.048, 9.86, 16.087], [8.79, 0.104, 11.942], [8.638, 4.998, 17.608], [1.911, 8.154, 16.284], [6.573, 5.821, 16.676], [1.387, 8.145, 12.851], [4.36, 3.615, 14.071], [0.32, 8.784, 14.714], [9.975, 1.685, 14.045], [0.699, 6.716, 19.927], [7.099, 6.363, 12.786]]}, "structure_after_r2SCAN": {"cell_angstrom": [10.5, 10.5, 30.0], "elements": "Si O O Si Si Si Si O O Si Si O Si O O O O O O Si O O Si O O O O Si O Si O Si O O O O O O Si O O O Si O Si O Si Si O Si O Si Si O O Si O O O O O O O Si O Si O O O O O O O O O O Hf O O O O O O Hf Hf O Hf Hf Hf Hf O Hf O O Hf Hf Hf O O O O O O Hf Hf O O O O O O O Hf O O Hf O O O O O Hf O Hf O O O O O O O Hf O Hf O Hf Hf O O O Hf O Hf Hf Sc O O O O O O O O Pr O O Pr Pr Sc Pr O Pr O Pr", "tags": "11100111110010101000110110011010100010101011100001110010100110110111010111121121121111111211121121112122112111212211122121112212122112112111221111111111111111111111", "positions_angstrom": [[7.526, 9.743, 12.386], [3.455, 5.048, 10.258], [3.139, 8.352, 13.989], [3.596, 3.694, 6.461], [5.059, 10.08, 8.281], [2.459, 1.775, 11.692], [3.513, 6.348, 11.241], [3.037, 6.137, 15.284], [0.716, 6.569, 13.45], [3.849, 6.921, 14.128], [6.963, 6.134, 8.049], [6.933, 4.547, 8.339], [10.218, 10.545, 11.117], [4.485, 0.013, 5.071], [8.13, 2.806, 12.693], [4.47, 0.942, 7.585], [4.352, 1.045, 14.622], [0.477, 1.61, 7.728], [4.698, 9.013, 7.134], [1.615, 8.083, 6.92], [6.131, 4.591, 12.364], [10.238, 6.012, 9.2], [4.222, 6.594, 6.414], [3.058, 2.354, 10.244], [8.999, 3.901, 9.933], [10.227, 4.294, 7.07], [6.672, 10.283, 8.448], [5.865, 8.123, 10.216], [6.093, 10.315, 12.963], [5.058, 1.201, 6.068], [0.864, 1.18, 11.583], [3.952, 9.093, 5.67], [9.955, 0.122, 9.536], [4.401, 7.62, 5.134], [2.312, 8.982, 5.711], [0.42, 6.954, 6.848], [5.42, 6.892, 14.492], [8.428, 6.353, 7.346], [3.027, 3.746, 9.386], [5.656, 6.439, 7.157], [9.245, 5.748, 11.829], [4.059, 3.789, 8.009], [4.791, 0.815, 13.072], [5.456, 2.229, 12.618], [7.608, 3.399, 9.277], [4.502, 2.638, 5.617], [7.608, 0.792, 7.549], [0.862, 3.185, 7.545], [8.03, 2.126, 8.42], [0.113, 5.259, 12.808], [8.106, 8.752, 13.497], [9.971, 5.055, 10.468], [9.959, 5.845, 7.587], [2.048, 3.235, 6.445], [0.154, 9.107, 11.551], [10.395, 0.1, 7.982], [6.801, 7.196, 9.263], [1.39, 3.783, 8.972], [3.802, 5.15, 5.813], [4.815, 9.251, 9.664], [3.508, 0.518, 12.097], [8.996, 0.065, 7.12], [7.347, 1.424, 15.453], [6.731, 3.129, 12.05], [0.916, 9.347, 7.721], [7.37, 2.941, 16.056], [6.617, 2.91, 10.432], [5.02, 7.062, 11.095], [6.688, 1.162, 6.233], [2.59, 2.876, 12.813], [2.917, 7.122, 7.329], [0.739, 4.614, 11.409], [2.88, 3.286, 15.747], [1.193, 4.203, 20.491], [9.333, 10.57, 20.357], [6.661, 0.703, 24.96], [7.98, 4.082, 19.272], [9.605, 9.112, 18.345], [8.591, 6.48, 23.32], [2.058, 9.426, 19.044], [8.982, 3.225, 15.949], [9.855, 4.439, 22.579], [6.938, 3.063, 17.636], [0.451, 10.559, 19.063], [9.449, 6.99, 18.69], [6.243, 10.292, 18.609], [2.681, 1.344, 16.124], [5.661, 6.948, 20.13], [0.106, 2.841, 21.672], [5.189, 6.28, 23.83], [9.042, 8.141, 21.138], [5.564, 2.639, 21.981], [2.874, 3.661, 18.512], [3.502, 9.871, 23.788], [4.135, 10.297, 19.086], [10.238, 6.362, 21.872], [7.528, 8.058, 22.614], [8.412, 6.279, 14.822], [4.483, 8.212, 19.002], [10.392, 4.221, 14.001], [6.573, 5.281, 24.804], [7.453, 7.57, 18.84], [0.293, 7.981, 23.084], [5.421, 10.322, 23.77], [2.56, 7.419, 19.721], [6.499, 8.755, 20.953], [7.335, 3.146, 22.87], [6.15, 6.5, 22.027], [3.27, 8.254, 21.396], [3.735, 0.478, 20.866], [1.913, 2.943, 22.705], [10.212, 7.093, 16.663], [2.665, 1.015, 22.532], [5.987, 8.35, 23.94], [7.404, 8.578, 16.225], [9.066, 8.124, 15.26], [0.714, 4.446, 17.273], [6.307, 0.735, 22.152], [4.547, 4.567, 22.806], [6.236, 5.29, 19.134], [3.435, 7.011, 24.332], [2.917, 4.561, 21.675], [2.369, 6.773, 17.793], [2.747, 4.974, 16.971], [8.47, 9.737, 23.231], [9.814, 1.271, 22.675], [8.955, 5.611, 20.206], [8.826, 2.867, 24.909], [3.656, 5.89, 12.832], [1.762, 6.106, 22.297], [4.382, 1.757, 23.356], [7.765, 9.461, 19.576], [6.484, 4.035, 15.256], [8.103, 1.396, 23.79], [6.56, 2.943, 20.158], [10.063, 9.746, 22.148], [8.228, 4.522, 24.005], [4.384, 1.57, 17.991], [1.156, 1.405, 20.447], [1.252, 0.949, 14.975], [2.385, 8.139, 23.088], [1.38, 10.07, 22.836], [4.949, 3.392, 18.772], [0.98, 3.16, 18.784], [9.8, 5.064, 15.938], [3.51, 10.002, 16.801], [7.014, 8.714, 11.21], [2.361, 7.41, 11.189], [4.09, 3.169, 20.654], [4.7, 4.811, 17.209], [9.596, 2.912, 19.66], [1.134, 1.368, 17.697], [3.809, 5.897, 20.26], [5.928, 10.341, 16.27], [8.716, 0.272, 11.892], [8.567, 5.34, 17.624], [1.918, 8.378, 16.18], [6.509, 6.161, 16.723], [1.385, 8.302, 12.781], [4.318, 3.839, 14.041], [0.269, 8.939, 14.612], [9.772, 1.954, 14.117], [0.574, 7.089, 19.956], [7.146, 6.51, 12.861]]}, "notes_on_the_results": {"known_limit": "Where our DFT code holds a lanthanide's 4f shell in the core, it uses pslibrary's PAW files with an added f projector. That projector was set by agreement with VASP, so a repeat in VASP isn't wholly independent. "}, "run_times": ["melt and quench of 2 cells with the learned potential PET-MAD, 64 runs (164 atoms): 2,229 to 6,141 s each on 4 vCPUs (AMD EPYC, Intel Xeon).", "r²SCAN relaxation in our DFT code, 128 runs (164 atoms): 141 to 1,591 s each on 16 vCPUs (AMD EPYC, Intel Xeon).", "HSE06 single point in our DFT code, 4 runs (164 atoms): 401 to 1,098 s each on 16 vCPUs (AMD EPYC, Intel Xeon)."]}